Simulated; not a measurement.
{"formula": "Nb3FeN", "space_group": "Cmcm", "property": "Bader charges", "method": {"name": "r²SCAN, with Bader's analysis of the density", "program": "our DFT code", "known_error": "In our tests on over 100 crystals, our DFT code's and VASP's mean charges of an element differed by 0.01 e in the median, and by about 0.3 e at most, in perchlorates, where our DFT code's match a calculation with all the electrons."}, "notes": ["Sites are numbered by element in the order of the structure's list, and are given only where an element's atoms differ by 0.05 e or more.", "A Bader charge is not an oxidation state: in a salt it's usually smaller, and in an alloy it also counts how the atoms share the space.", "Our own script averages the atoms' charges, and gives any maximum of the density on a bond between two like atoms of a non-metal or metalloid to those atoms.", "Electrons between the atoms, as in an electride, count as an atom's unless the density has a maximum there.", "The remaining notes are on the crystal's structure and ground state.", "r²SCAN can give a metal moments that are too large, or that the real one lacks, and can choose the wrong order."], "values": {"mean_charges_e": {"Nb": 0.99, "Fe": -1.19, "N": -1.77}, "charges_of_unlike_sites_e": {"Nb1": 0.94, "Nb2": 1.01}, "mean_basin_volumes_Å3": {"Nb": 14.6, "Fe": 16.2, "N": 10.2}}, "structure": {"cell": {"a": 3.154, "b": 10.672, "c": 8.329}, "sites": [["Nb", "4c", 0, 0.0573, 0.25], ["Nb", "8f", 0, 0.3646, 0.0539], ["Fe", "4c", 0, 0.7437, 0.25], ["N", "4a", 0, 0, 0]], "relaxed_in": "r²SCAN", "starting_structure": "a calculated one from the Alexandria database"}, "ground_state": {"method": "r²SCAN", "program": "our DFT code", "energy_above_hull_meV_per_atom": 78, "magnetic_order": "antiferromagnetic"}, "run_times": {"this_property": ["Our DFT code, r²SCAN single point with Bader charges (20 atoms, 384 k-points, spin-polarised): 2.2 min on 16 vCPUs (Intel Xeon)."]}}